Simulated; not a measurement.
{"series": "ZrO2 with 2n La on cation sites and n anion vacancies, in a cell of 32 formula units, as a (111) film at +2% strain", "what_changes": "the number n", "about": "These values are gathered from the members' own records, and the series may have further members that aren't given here. A pair of members is compared in the methods that have both. The methods disagree on it if two put it in opposite orders, each by more than any stated margin, and it's otherwise too close to tell if one is within that margin. Signs are counted likewise. A percentage is null where the mean size is within the margin. Agreement between methods doesn't show that they're right.", "quantities": [{"quantity": "the monoclinic (P2₁/c) phase's energy over that of the polar phase in the film's named orientation, in meV per formula unit"}, {"quantity": "the tetragonal (P4₂/nmc) phase's energy over that of the polar phase in the film's named orientation, in meV per formula unit"}, {"quantity": "the best-oriented polar phase's energy over that of the polar phase in the film's named orientation, in meV per formula unit"}, {"quantity": "the polar phase's gap, in eV", "methods_and_checks": ["DFT, from structures that the learned potential PET-MAD proposed. Each semilocal functional has its own relaxations, and any other method is a single point on those of r²SCAN+rVV10. A film is a bulk cell, strained from its own composition's stress-free polar phase. The gap counts a defect's level. The nearest checks against measurements follow. The HSE06 gap, against a film of Hf0.5Zr0.5O2: 6% too high on 1 value (mark 10%). This met our marks."], "agreement": {"margin": 0.03, "all methods": {"on_each_pair's_order": {"agree": 1, "disagree": 0}}, "r²SCAN against r²SCAN+rVV10": {"on_each_pair's_order": {"agree": 1, "disagree": 0}, "mean_difference": 0.035, "mean_absolute_difference_as_percent_of_the_mean_size": 0.8}, "PBEsol against r²SCAN+rVV10": {"on_each_pair's_order": {"agree": 1, "disagree": 0}, "mean_difference": -0.48, "mean_absolute_difference_as_percent_of_the_mean_size": 11.6}, "LDA against r²SCAN+rVV10": {"on_each_pair's_order": {"agree": 1, "disagree": 0}, "mean_difference": -0.49, "mean_absolute_difference_as_percent_of_the_mean_size": 11.9}, "HSE06 against r²SCAN+rVV10": {"on_each_pair's_order": {"agree": 1, "disagree": 0}, "mean_difference": 1.1, "mean_absolute_difference_as_percent_of_the_mean_size": 26.5}}}, {"quantity": "the barrier to uniform reversal by the tetragonal structure, in meV per formula unit"}, {"quantity": "the barrier to uniform reversal across the cation planes, in meV per formula unit"}, {"quantity": "the barrier on the lowest free path found, in meV per formula unit"}, {"quantity": "the polarisation that reverses by the tetragonal structure, in μC/cm²", "methods_and_checks": ["DFT, from structures that the learned potential PET-MAD proposed. Each semilocal functional has its own relaxations, and any other method is a single point on those of r²SCAN+rVV10. A film is a bulk cell, strained from its own composition's stress-free polar phase. The nearest checks against measurements follow, for r²SCAN+rVV10. The polarisation by the tetragonal route, against spontaneous ones inferred from Y-doped HfO2 films: 12% off on 3 values (mark 20%). This met our marks. That polarisation, against √3 times the remanent one of (111) HfO2 films with Ce, Y or Zr: 2.1 times as large on 5 values (mark 20%); the changes are 46% off; 2 of 2 go the right way. This missed our marks. A remanent value counts only the part of a film that is polar and switches."], "agreement": {"margin": 0.3, "all methods": {"on_each_pair's_order": {"agree": 1, "disagree": 0}}, "PBEsol against r²SCAN+rVV10": {"on_each_pair's_order": {"agree": 1, "disagree": 0}, "mean_difference": 1.25, "mean_absolute_difference_as_percent_of_the_mean_size": 2.9}, "LDA against r²SCAN+rVV10": {"on_each_pair's_order": {"agree": 1, "disagree": 0}, "mean_difference": 3.65, "mean_absolute_difference_as_percent_of_the_mean_size": 8.4}}}, {"quantity": "the polarisation that reverses across the cation planes, in μC/cm²", "methods_and_checks": ["DFT, from structures that the learned potential PET-MAD proposed. Each semilocal functional has its own relaxations, and any other method is a single point on those of r²SCAN+rVV10. A film is a bulk cell, strained from its own composition's stress-free polar phase. The nearest checks against measurements follow, for r²SCAN+rVV10. The polarisation by the tetragonal route, against spontaneous ones inferred from Y-doped HfO2 films: 12% off on 3 values (mark 20%). This met our marks. That polarisation, against √3 times the remanent one of (111) HfO2 films with Ce, Y or Zr: 2.1 times as large on 5 values (mark 20%); the changes are 46% off; 2 of 2 go the right way. This missed our marks. A remanent value counts only the part of a film that is polar and switches."], "agreement": {"margin": 0.3, "all methods": {"on_each_pair's_order": {"agree": 0, "disagree": 1}}, "r²SCAN against r²SCAN+rVV10": {"on_each_pair's_order": {"agree": 1, "disagree": 0}, "mean_difference": 2.05, "mean_absolute_difference_as_percent_of_the_mean_size": 2.9}, "PBEsol against r²SCAN+rVV10": {"on_each_pair's_order": {"agree": 0, "disagree": 0, "too_close_to_tell": 1}, "mean_difference": 0.0, "mean_absolute_difference_as_percent_of_the_mean_size": 0.4}, "LDA against r²SCAN+rVV10": {"on_each_pair's_order": {"agree": 0, "disagree": 1}, "mean_difference": -0.5, "mean_absolute_difference_as_percent_of_the_mean_size": 0.9}}}]}